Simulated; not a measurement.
{"formula": "Rb3PbNp2O9", "space_group": "P-3m1", "property": "Mössbauer parameters", "of": {"nucleus": "237Np"}, "method": {"name": "r²SCAN", "program": "dft", "known_error": "In our tests its isomer shifts missed 6 measured ones by 6 mm/s on average, of a range of 92."}, "notes": ["The parameters are for atoms at rest. They are calculated with harder PAW data than usual. Velocities are for the γ ray of 59.54 keV. They are calculated without the U, on the structure and in the magnetic order that r²SCAN+U gave. The coupling is eQVzz, for the ground level's tabulated quadrupole moment Q of +3886 mb (Stone, IAEA, INDC(NDS)-0833, 2021).", "The isomer shift is against NpAl₂, from the density at the nucleus by a straight line that is fitted to the measured shifts of 6 sites. So few sites, of which only one is in a metal, make the known error itself unsure. The one of Np(VI) was missed by 16 mm/s when it was left out of the fit. We haven't compared this nucleus's calculated couplings with measured ones.", "Spin–orbit coupling is left out, which can move the gradients at and beside Pb and Np. In our tests it moved some heavy elements' by next to nothing, and Bi's in Bi₂Se₃ by over half.", "The gradients are those of the magnetic state, whose order, uneven filling of the orbitals or slight distortion can give a site a gradient or an asymmetry that the structure's symmetry forbids.", "The remaining notes are on the crystal's structure and ground state.", "The ground state's moments on neptunium are the spins alone, without the orbital moments that spin–orbit coupling brings. The real moments on neptunium, and their order, may be quite different, or they may vanish.", "r²SCAN+U can choose the wrong magnetic order, or give one to a crystal that really has none."], "caution": "The crystal's structure or ground state is in some doubt; see the notes after the results.", "structure": {"cell": {"a": 6.098, "c": 7.494}, "sites": [["Rb", "1a", 0, 0, 0], ["Rb", "2d", "1/3", "2/3", 0.34], ["Pb", "1b", 0, 0, 0.5], ["Np", "2d", "1/3", "2/3", 0.836], ["O", "3e", 0.5, 0, 0], ["O", "6i", 0.1767, 0.8233, 0.6815]], "relaxed_in": "r²SCAN+U (U = 1 eV on Np)", "starting_structure": "a calculated one from the Alexandria database"}, "values": {"sites": {"Np": {"isomer_shift_mm_per_s": -55, "quadrupole_coupling_mm_per_s": null}}}, "ground_state": {"method": "r²SCAN+U", "program": "dft", "energy_above_hull_meV_per_atom": 43, "magnetic_order": "antiferromagnetic"}, "notes_on_the_results": {"notes": ["At Np the calculation gives a quadrupole coupling eQVzz of +13.10 mm/s, from Vzz = +6.69 along c and η = 0, with Vzz in 10²¹ V/m².", "No quadrupole coupling is given as a value, since the f shell may be partly filled, and this calculation can't be relied on for which of its orbitals are filled.", "No hyperfine field is given, since at Np it usually comes mostly from the 5f electrons' orbital moment, which needs spin–orbit coupling.", "The remaining notes are on the crystal's structure and ground state.", "The electrons with a U may settle in several states, and this is the lowest that a search found in this cell."]}, "run_times": {"this_property": ["r²SCAN single point, 2 runs (30 atoms, spin-polarised): 23 s (36 k-points) and 44 s (72 k-points) on 16 vCPUs (Intel Xeon).", "r²SCAN single point with electric field gradients (30 atoms, 72 k-points, spin-polarised, 800 eV cutoff): 2.0 min on 16 vCPUs (Intel Xeon).", "Together these used 50 vCPU-minutes."]}}